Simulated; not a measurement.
{"formula": "Sr2ZrGeO6", "space_group": "Fm-3m", "property": "electronic permittivity and Born charges", "method": {"name": "HSE06 perturbation theory, with the ions held, on the structure from r²SCAN", "program": "dft", "known_error": "In our tests of HSE06 on 19 crystals without moments, the electronic permittivity was typically 2% from the measured one, and at worst 35% too low."}, "notes": ["The indices and the reflectance, at normal incidence, hold well below the gap and above the vibrations, and the polarisability is by Clausius and Mossotti's relation.", "Tensors have x along a and y in the plane of a and b, and a Born tensor is that of the atom at its site's listed position, with a row for each direction of the field.", "The remaining notes are on the crystal's structure and ground state.", "The gap in r²SCAN is typically 20 to 30% too narrow, by our tests."], "caution": "Some of these results are doubtful; see the notes after them.", "structure": {"cell": {"a": 7.925}, "sites": [["Sr", "8c", 0.25, 0.25, 0.25], ["Zr", "4a", 0, 0, 0], ["Ge", "4b", 0.5, 0.5, 0.5], ["O", "24e", 0.2611, 0, 0]], "relaxed_in": "r²SCAN", "starting_structure": "a calculated one from the Materials Project"}, "values": {"electronic_permittivity": 3.91, "refractive_index": 1.98, "principal_refractive_indices": [1.978, 1.978, 1.978], "birefringence": 0.0, "reflectance_below_the_gap": 0.108, "electronic_polarisability_Å3_per_formula_unit": 14.6, "electronic_permittivity_tensor": [[3.91, 0, 0], [0, 3.91, 0], [0, 0, 3.91]], "born_charges_e": [{"site": "Sr", "mean": 2.55}, {"site": "Zr", "mean": 5.39}, {"site": "Ge", "mean": 4.85}, {"site": "O", "mean": -2.56, "tensor": [[-3.86, 0, 0], [0, -1.91, 0], [0, 0, -1.91]]}]}, "ground_state": {"method": "r²SCAN", "program": "dft", "energy_above_hull_meV_per_atom": 5, "magnetic_order": "none"}, "notes_on_the_results": {"notes": ["The structure's stability wasn't tested in HSE06. In r²SCAN a vibration at Γ is imaginary, at 87i cm⁻¹."]}, "run_times": {"this_property": ["HSE06 single point (10 atoms, 3×3×3 k-mesh): 6 s on 16 vCPUs (AMD EPYC).", "HSE06 DFPT permittivity and Born charges with their ground state (10 atoms, 3×3×3 k-mesh, further k-points of its own for the field's response): 26 s on 16 vCPUs (AMD EPYC).", "Together these used 8.5 vCPU-minutes."]}}